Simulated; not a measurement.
{"formula": "Pt0.25Rh0.75", "space_group": "Fm-3m", "property": "random alloy", "of": {"alloy": "Pt1-xRhx", "x": 0.75}, "method": {"name": "r²SCAN on a special quasirandom cell of 60 atoms, at 0 K and without the entropy of mixing", "program": "The DFT code, and icet 4.0 for the arrangement", "known_error": "In our tests on six alloys of two metals, the mixing energy missed the measured or fitted one by 17 meV per atom on average, and by 48 in Cu–Au."}, "notes": ["Neither end member was found to have moments, and the cell was calculated without spin.", "The distances are means over each shared site's 12 nearest atoms.", "The formation energy is relative to fcc Pt and fcc Rh."], "values": {"mixing_energy_meV_per_atom": -16.4, "interaction_parameter_eV_per_shared_site": -0.088, "formation_energy_eV_per_atom": -0.016, "density_g_per_cm3": 14.83, "volume_Å3_per_atom": 14.11, "volume_above_vegards_law_percent": 0.0, "mean_nearest_neighbour_distances_Å": {"Pt–Pt": 2.73, "Pt–Rh": 2.72, "Rh–Rh": 2.7}}, "structure": {"cell": {"a": 3.836}, "sites": [[{"Pt": 0.25, "Rh": 0.75}, "4a", 0, 0, 0]], "relaxed_in": "r²SCAN", "starting_structure": "one between the relaxed Pt and Rh, both begun in the structure of Pt, which is a measured one from the Crystallography Open Database"}, "ground_state": {"method": "r²SCAN", "program": "dft", "energy_above_hull_meV_per_atom": 7}, "notes_on_the_results": {"notes": ["Among measured and predicted phases the hull is of Rh3Pt (I4/mmm), and lies 23 meV per atom below the end members in this structure, from which the mixing energy is taken.", "The mixing energy takes the end members on the cell's own k-points, and would be −16.9 meV per atom with them on their usual meshes. In our tests on small cells of metals, the k-points left errors of up to 4 meV per atom in the mixing energy.", "The structure is the supercell's average, in Pt's symmetry, and the atoms lie up to 0.05 Å from its sites. A learned potential took the relaxation's first steps, and DFT finished it.", "The crystal lies 7 meV per atom above another structure of this formula, one from the Materials Project in space group I4/mmm. That structure has a formation energy of −0.023 eV per atom and 14.1 Å³ per atom, and is listed with 4 atoms in its primitive cell. On its own mesh of k-points, that structure's gap is zero in r²SCAN."]}, "run_times": {"this_property": ["r²SCAN single point, 14 runs: from 1 s (1 atom, 15×15×15 k-mesh, light settings) to 44 s (1 atom, 7,200 k-points) on 4 vCPUs, summing to 2.3 min.", "r²SCAN single point (60 atoms, 120 k-points): 14 min on 16 vCPUs (AMD EPYC).", "r²SCAN relaxation, 7 runs (1 atom): from 3 s (14×14×14 k-mesh, 2 steps) to 12 s (2,000 k-points, spin-polarised, 6 steps) on 4 vCPUs, summing to 47 s.", "r²SCAN relaxation (60 atoms, 48 k-points, 5 steps): 31 min on 16 vCPUs (Intel Xeon).", "r²SCAN single point with band energies, 2 runs (1 atom): 2 s (14×14×14 k-mesh, bands at 376 k-points) and 3 s (15×15×15 k-mesh, bands at 413 k-points) on 4 vCPUs.", "r²SCAN single point with density of states (1 atom, 21×21×21 k-mesh): 3 s on 4 vCPUs (Intel Xeon).", "r²SCAN+SOC single point with density of states (1 atom, 21×21×21 k-mesh): 9 s on 4 vCPUs (Intel Xeon).", "The learned potential PET-MAD, first guess at the structure, which DFT may not use (1 atom): 12 s on 4 vCPUs (Intel Xeon).", "The learned potential PET-MAD, relaxations of the shaken end members, with the choice of their supercell (60 atoms): 56 s on 4 vCPUs (Intel Xeon).", "icet and the learned potential PET-MAD, search for a special quasirandom structure, and its relaxation to start DFT from (60 atoms): 41 s on 4 vCPUs (Intel Xeon).", "Together these used 12 vCPU-hours.", "Of these, the runs added for a random alloy's supercell used 12 vCPU-hours.", "Its runs, timed or not, include those on its pure end members."]}}